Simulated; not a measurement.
{"formula": "CaCrP2O7", "space_group": "P-1", "property": "effective masses", "method": {"name": "r²SCAN+U without spin–orbit coupling or phonons, as the bare bands' conductivity masses, averaged over each edge's carriers at 300 K", "program": "The DFT code and BoltzTraP2 26.3.1"}, "notes": ["A carrier's mass is the harmonic mean over directions.", "The distance to the next band is the least at one k-point, among the states within 0.1 eV of the edge.", "A density-of-states mass is that of one band with both spins which would hold as many carriers.", "The moments are held in their order, which a real crystal may have lost at 300 K. Another order, even of nearly the same energy, can halve or double a heavy mass.", "Values are capped at 50 mₑ. A heavier mass is only rough, and the interpolation's noise can make it far too light.", "These masses can depend strongly on the U, and with the same U two codes differed by a quarter in one of our tests. Real carriers in such a crystal may hop as small polarons, which are left out.", "Coordinates of k are in the reciprocal axes of the conventional cell.", "The remaining notes are on the crystal's structure and ground state.", "In our tests on oxides, the gap in r²SCAN with a U missed measured ones by 0.5 eV on average, and was about as often too wide as too narrow.", "r²SCAN+U can choose the wrong magnetic order, or give one to a crystal that really has none."], "caution": "Some of these results are doubtful; see the notes after them.", "values": {"electron_mass_mₑ": 2.5, "electron_masses_by_direction_mₑ": {"at 16° from a": 1.5, "at 24° from b": 2.0, "at 3° from the normal to the ab plane": 35}, "electron_density_of_states_mass_mₑ": 2.4, "effective_density_of_conduction_states_at_300_K_per_cm3": 9.2e+19, "conduction_bottom_at": "Γ", "distance_to_the_next_conduction_band_of_its_spin_eV": 0.0, "distance_to_the_conduction_bottom_of_the_other_spin_eV": 1.17, "hole_mass_mₑ": 31, "hole_masses_by_direction_mₑ": {"at 5° from b": 18, "at 11° from the normal to the bc plane": 34, "at 8° from the normal to the ab plane": "over 50"}, "hole_density_of_states_mass_mₑ": 15, "effective_density_of_valence_states_at_300_K_per_cm3": 1.4e+21, "valence_top_at": "zone-boundary point k = (0.5, 0.5, 0)", "distance_to_the_next_valence_band_of_its_spin_eV": 0.01, "distance_to_the_valence_top_of_the_other_spin_eV": 2.71}, "structure": {"cell": {"a": 6.398, "b": 6.45, "c": 7.052, "alpha": 67.43, "beta": 84.96, "gamma": 82.29}, "sites": [["Ca", "2i", 0.151, 0.226, 0.353], ["Cr", "2i", 0.333, 0.3988, 0.7388], ["P", "2i", 0.1611, 0.7359, 0.2377], ["P", "2i", 0.3638, 0.8656, 0.8227], ["O", "2i", 0.0136, 0.4004, 0.7714], ["O", "2i", 0.0908, 0.8848, 0.3562], ["O", "2i", 0.2211, 0.8999, 0.0118], ["O", "2i", 0.2524, 0.7138, 0.7544], ["O", "2i", 0.3516, 0.5625, 0.3227], ["O", "2i", 0.357, 0.109, 0.6641], ["O", "2i", 0.4169, 0.2329, 0.1031]], "relaxed_in": "r²SCAN+U (U = 1 eV on Cr)", "starting_structure": "a calculated one from the Materials Project"}, "ground_state": {"method": "r²SCAN+U", "program": "dft", "energy_above_hull_meV_per_atom": 26, "magnetic_order": "ferromagnetic", "kind_of_order_is_decided_in_this_method": false}, "notes_on_the_results": {"notes": ["Holes, whose edge lies at the zone-boundary point k = (0.5, 0.5, 0): 17.5 mₑ at 5° from b, 33.5 at 11° from the normal to the bc plane and 120 at 8° from the normal to the ab plane, with a harmonic mean of 31.4. Their density-of-states mass, that of one band with both spins which would hold as many carriers as all their valleys do, is 14.6 mₑ. At the edge's own wavevector, the next band of its spin lies 0.03 eV lower. Among the states within 0.1 eV of the edge, that vertical distance falls to about 0.01 eV. The other spin's edge lies about 2.71 eV lower.", "The gap of these bands, 2.24 eV, is well under HSE06's, 4.12, but HSE06 can overstate the gaps of such compounds, so either may be the nearer.", "The remaining notes are on the crystal's structure and ground state.", "Another structure of this formula, a measured one (COD 1534853) in space group P-1 too but with its atoms arranged differently, lies 10 meV per atom below the crystal.", "The magnetic order is undecided, since the lowest states are too close to rank with confidence."], "on_the_method": {"known_error": "We have no test on magnets or on bands as narrow as its holes', whose masses depend strongly on the functional and the U, and whose real carriers often hop as small polarons."}}, "run_times": {"this_property": ["r²SCAN+U single point with band energies, 4 runs (22 atoms, 168 k-points, spin-polarised): from 29 s (bands at 122 k-points) to 71 s (bands at 320 k-points) on 16 vCPUs (AMD EPYC), summing to 3.5 min.", "BoltzTraP2, band interpolation and Boltzmann transport (22 atoms, 4 bands, 388 irreducible k-points): 3 s on 4 vCPUs (AMD EPYC).", "Together these used 56 vCPU-minutes."]}}